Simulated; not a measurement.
{"formula": "CsRb2PdF5", "space_group": "P4/mbm", "property": "refractive index and optical absorption", "method": {"name": "r²SCAN by independent particles, moved to HSE06's gap, without excitons, local fields, phonons or spin–orbit coupling", "program": "dft", "known_error": "In our tests on 54 crystals with direct gaps over 1.2 eV, it missed the refractive index measured below the gap by 3% on average, while Abbe numbers were about a quarter too high, and absorption near the edge was often only half the measured."}, "notes": ["If this gap lies between the filled and the empty d levels of Pd, excitations within that shell can absorb light far below it.", "The onsets share the error of HSE06's gap. We have no test on such crystals, and in our tests on nine compounds of Pd, Pt or Ir without moments, none an oxide, fluoride or chloride, HSE06 missed the measured gap by 0.3 eV on average, either way.", "Coordinates of k are in the reciprocal axes of the conventional cell.", "The remaining notes are on the crystal's structure and ground state.", "In our tests on compounds of Rh, Ir, Pd, Pt or Au with oxygen or a halogen, the gap in r²SCAN was typically 30 to 50% narrower than HSE06's, which may itself be too wide."], "caution": "Some of these results are doubtful; see the notes after them.", "values": {"refractive_index_at_long_wavelengths": 1.54, "electronic_permittivity": 2.38, "refractive_index_at_589_nm": 1.55, "refractive_index_at_589_nm_by_polarisation": {"across c": 1.55, "along c": 1.57}, "birefringence_at_long_wavelengths": 0.018, "birefringence_at_589_nm": 0.02, "abbe_number": 61, "onset_of_direct_absorption_at_1_per_μm_eV": 4.77, "onset_above_band_gap_eV": 0.07, "onset_of_direct_absorption_at_10_per_μm_eV": 7.36, "direct_absorption_at_589_nm_per_μm": 0, "efficiency_of_an_ideal_solar_cell_0.5_μm_thick_by_direct_absorption_percent": 0.0}, "structure": {"cell": {"a": 7.552, "c": 6.399}, "sites": [["Cs", "2a", 0, 0, 0], ["Rb", "4h", 0.1749, 0.6749, 0.5], ["Pd", "2d", 0, 0.5, 0], ["F", "2b", 0, 0, 0.5], ["F", "8k", 0.3697, 0.8697, 0.2163]], "relaxed_in": "r²SCAN", "starting_structure": "a calculated one from the Materials Project"}, "ground_state": {"method": "r²SCAN", "program": "dft", "energy_above_hull_meV_per_atom": 0, "magnetic_order": "none"}, "notes_on_the_results": {"notes": ["Every transition is moved up by 1.91 eV, which makes the least direct gap 4.72 eV, as in HSE06. That is also its band gap, to within 0.02 eV.", "The transition across r²SCAN's least direct gap, at a point near k = (0.3, 0.3, 0.5), is forbidden or nearly so: its Kane energy 2|p|²/m is under 0.01 eV. No transition at that point up to 3.0 eV higher has a mean Kane energy of 1 eV.", "The polarisations' onsets lie close together: their spread, from where one reaches 1 per μm to where all do, is 0.02 eV.", "Up to 12 eV, the mean ε₂, smoothed, has peaks of 1.9 at 7.5 eV, 7.5 at 8.3 eV and 1.3 at 10.8 eV.", "Spin–orbit coupling, which is left out, narrows the least direct gap by 0.10 eV, and may move the onsets by as much."]}, "run_times": {"this_property": ["HSE06 single point with band energies (18 atoms, 36 k-points, bands at 6 k-points): 30 s on 16 vCPUs (AMD EPYC).", "r²SCAN single point with independent-particle optics, 2 runs (18 atoms, 48 k-points): 20 s (1 k-point for the optics, 43 empty bands) and 11 min (80 empty bands) on 4 vCPUs (AMD EPYC).", "Together these used 52 vCPU-minutes."]}}